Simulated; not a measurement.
{"material": "amorphous HfAl₂O₅", "defect": "Ge in place of Al", "method": "These results are calculated by density functional theory, in the hybrid HSE06 unless a key names another functional. The film is modelled by 6 periodic cells, with no surface, which were chosen from 8 for a low energy and a wide gap. First the learned potential PET-MAD-S 1.6 quenched them from the melt at about 70 K/ps, with springs to keep hot anions from pairing. r²SCAN then aged each by keeping whichever of over 100 local disturbances lowered it, and r²SCAN+rVV10 relaxed it to zero stress. Plain r²SCAN then relaxed its atoms once more. Each site is a random Al atom of a cell. The film only relaxes about the defect, and isn't melted or annealed with it, so an impurity that was there during growth may be bonded otherwise. Our plane-wave PAW DFT code relaxed each charge at fixed volume and spin, first in r²SCAN (500 eV) from distorted starts and from the neighbouring charges' structures, and then in HSE06 (450 eV) from the best of those, at the k-point (¼, ¼, ¼), with Γ too for the band edges. Spin–orbit coupling and zero-point motion are left out. Charged cells have Kumagai and Oba's correction, and vertical levels that of Gake et al., both in our own code, with the film's dielectric constants from perturbation theory in r²SCAN, at Γ in one to three of its cells.", "known_error": "In our tests, mostly on vacancies, H and main-group guests in oxides and nitrides, a site's thermodynamic level in HSE06 moved by 0.05 eV in VASP at the same structures (root mean square), by 0.2 in a cell four times as large, and by 0.2 with 60% more starts, which moved a mean of six sites by 0.1. Most hardly moved, and a few by 1 eV or more. Those starts moved HSE06's vertical levels by 0.4 eV, and formation energies in both HSE06 and r²SCAN by 0.2, apart from two sites in Si₃N₄. Where we compared them, HSE06's gaps of such cells lay from about 1.5 eV under measured ones (SiO₂ and AlN) to about 1 over (Nb₂O₅), so whether a level near an edge is in a real film's gap isn't settled.", "check_against_measurements": "In HSE06, eleven vertical levels in amorphous oxides were 0.9 eV from measured absorption, photoemission and detrapping energies (root mean square), which misses our bar of 0.6, though an absorption also has the attraction that these leave out. The error in a change was 1.2 eV, against 2.1 for predicting none. HSE06's thermodynamic levels in two silicate glasses failed against redox potentials in melts: under 80% of pairs were in order, and changes were worse than predicting none. A melt compensates each charge and these cells don't, and the errors follow the defect's charge, by about 1 eV for each unit.", "definitions": "A level is the Fermi level at which two relaxed charges are equal in energy, whatever barrier lies between them. A vertical level keeps the atoms of its first charge, and has no attraction between electron and hole. Each method's edges are its own highest filled and lowest empty levels of the same cell with nothing added. They can be tail states, and they and the film's own traps can lie on the miscoordinated atoms that a fast quench leaves. U is the level at which a charge gains an electron less that at which it loses one. It is given only at sites where every carrier is on or beside the defect, and the spin on the Ge changes in both steps with no bond between anions made or broken, so its mean needn't be the difference of the mean levels. A carrier counts as spread if under about half of it lies in a sphere of 15 atoms' volume. So small a cell can't hold a shallow, hydrogen-like state. A state with no unpaired electron is spin-restricted. Each method has its own state of each charge, which is the lowest that it found, except that one with a spread carrier has to be 0.7 eV lower to count, and one with a carrier trapped elsewhere 0.5 eV. Charges that weren't tried can be lower, as the film itself can trap further carriers. A bond is any contact within 0.45 Å of the covalent radii's sum that no third atom bridges at over 80°. Formation energies have the Fermi level at the method's own valence edge, and exchange atoms with Ge and fcc Al. They leave out what the glass itself gained, where undoing the defect shows a gain. If the Ge held all the change, its formal valence would be the charge plus 3.", "charges_tried": ["+1", "0", "−1"], "sites": 6, "levels": [{"charges": "+1/0", "above_valence_edge_in_hse06_ev": {"mean": 4.17, "standard_deviation": 0.38, "sites": 6}, "below_conduction_edge_in_hse06_ev": {"mean": 1.56, "standard_deviation": 0.37, "sites": 6}, "above_valence_edge_by_site_in_hse06_ev": [4.78, 3.89, 4.25, 3.95, 3.78, 4.39], "above_valence_edge_in_r2scan_ev": {"mean": 3.25, "standard_deviation": 0.36, "sites": 6}}, {"charges": "0/−1", "above_valence_edge_in_hse06_ev": {"mean": 3.21, "standard_deviation": 0.38, "sites": 6}, "below_conduction_edge_in_hse06_ev": {"mean": 2.53, "standard_deviation": 0.36, "sites": 6}, "above_valence_edge_by_site_in_hse06_ev": [2.93, 3.61, 3.61, 3.25, 3.17, 2.66], "above_valence_edge_in_r2scan_ev": {"mean": 2.39, "standard_deviation": 0.42, "sites": 6}}, {"charges": "+1/−1", "above_valence_edge_in_hse06_ev": {"mean": 3.69, "standard_deviation": 0.18, "sites": 6}, "below_conduction_edge_in_hse06_ev": {"mean": 2.04, "standard_deviation": 0.17, "sites": 6}, "above_valence_edge_by_site_in_hse06_ev": [3.85, 3.75, 3.93, 3.6, 3.47, 3.53], "above_valence_edge_in_r2scan_ev": {"mean": 2.82, "standard_deviation": 0.19, "sites": 6}}], "vertical_levels": [{"from_charge": "+1", "to_charge": "0", "above_valence_edge_in_hse06_ev": {"mean": 5.95, "sites": 1}, "below_conduction_edge_in_hse06_ev": {"mean": -0.06, "sites": 1}, "above_valence_edge_by_site_in_hse06_ev": [null, 5.95, null, null, null, null], "notes_on_hse06": ["At 5 of the 6 sites there is no value, as a carrier lay away from the defect, the orbital nearest the gap wasn't the defect's, the changed state wasn't found on it, or a calculation failed. The mean leaves such sites out.", "At 1 of the 6 sites it lies within the conduction band."]}, {"from_charge": "0", "to_charge": "+1", "above_valence_edge_in_hse06_ev": {"mean": 1.88, "standard_deviation": 0.45, "sites": 6}, "below_conduction_edge_in_hse06_ev": {"mean": 3.85, "standard_deviation": 0.39, "sites": 6}, "above_valence_edge_by_site_in_hse06_ev": [2.63, 1.66, 2.2, 1.79, 1.39, 1.61]}, {"from_charge": "0", "to_charge": "−1", "above_valence_edge_in_hse06_ev": {"mean": 5.31, "standard_deviation": 0.39, "sites": 6}, "below_conduction_edge_in_hse06_ev": {"mean": 0.42, "standard_deviation": 0.28, "sites": 6}, "above_valence_edge_by_site_in_hse06_ev": [5.94, 5.34, 5.56, 5.03, 4.92, 5.07]}, {"from_charge": "−1", "to_charge": "0", "above_valence_edge_in_hse06_ev": {"mean": 1.32, "standard_deviation": 0.36, "sites": 6}, "below_conduction_edge_in_hse06_ev": {"mean": 4.41, "standard_deviation": 0.36, "sites": 6}, "above_valence_edge_by_site_in_hse06_ev": [1.06, 1.9, 1.12, 1.44, 1.5, 0.93]}], "u_by_charge_in_hse06_ev": {"0": {"mean": -0.97, "standard_deviation": 0.65, "sites": 6}}, "states_in_hse06": [{"charge": "+1", "sites_where_it_is_the_lowest_of_the_charges_tried_somewhere_in_the_gap": 6, "sites_by_unpaired_electrons": {"0": 6}, "bonds_of_the_added_Ge": {"O": {"mean_number": 4.7, "mean_length_angstrom": 1.82}}, "formation_energy_in_r2scan_ev": {"mean": 2.38, "standard_deviation": 0.12, "sites": 6}}, {"charge": "0", "sites_by_where_its_carriers_lie": {"on or beside the defect": 6}, "sites_where_it_is_the_lowest_of_the_charges_tried_somewhere_in_the_gap": 0, "sites_by_unpaired_electrons": {"1": 6}, "sites_by_element_with_most_spin": {"Ge": 6}, "spin_on_the_added_Ge_where_the_state_has_unpaired_electrons": {"mean": 0.45, "standard_deviation": 0.03, "sites": 6}, "bonds_of_the_added_Ge": {"O": {"mean_number": 4.3, "mean_length_angstrom": 1.92}}, "formation_energy_in_r2scan_ev": {"mean": 5.62, "standard_deviation": 0.37, "sites": 6}}, {"charge": "−1", "sites_by_where_its_carriers_lie": {"on or beside the defect": 6}, "sites_where_it_is_the_lowest_of_the_charges_tried_somewhere_in_the_gap": 6, "sites_by_unpaired_electrons": {"0": 6}, "bonds_of_the_added_Ge": {"O": {"mean_number": 3.3, "mean_length_angstrom": 1.95}, "Al": {"mean_number": 0.2, "mean_length_angstrom": 2.5}}, "formation_energy_in_r2scan_ev": {"mean": 8.01, "standard_deviation": 0.44, "sites": 6}}], "film": {"cells": 6, "atoms_in_a_cell": {"Al": 28, "Hf": 14, "O": 70}, "atoms_of_all_its_cells_by_number_of_bonds_in_r2scan": {"Al": {"4": 67, "5": 84, "6": 17}, "Hf": {"5": 4, "6": 35, "7": 39, "8": 6}, "O": {"2": 12, "3": 315, "4": 93}}, "density_in_r2scan_rvv10_g_per_cm3": 5.79, "static_dielectric_constant_in_r2scan": 13.41, "electronic_dielectric_constant_in_r2scan": 3.41, "gap_in_hse06_ev": 5.73, "gap_in_r2scan_ev": 4.59, "cells_found_to_trap_one_hole_stably_with_nothing_added_in_hse06": "6 of 6", "level_of_that_hole_above_valence_edge_in_hse06_ev": {"mean": 0.83, "standard_deviation": 0.22, "sites": 6}, "cells_found_to_trap_one_electron_stably_with_nothing_added_in_hse06": "6 of 6", "level_of_that_electron_above_valence_edge_in_hse06_ev": {"mean": 5.22, "standard_deviation": 0.3, "sites": 6}}, "run_times": ["a batch of r²SCAN relaxations in our DFT code, 77 runs (112 atoms): 14 to 1,207 s each on 16 vCPUs (AMD EPYC, Intel Xeon).", "a batch of r²SCAN single points in our DFT code, 6 runs (112 atoms): 10 to 14 s each on 16 vCPUs (AMD EPYC).", "a batch of HSE06 relaxations in our DFT code, 30 runs (112 atoms): 75 to 671 s each on 16 vCPUs (AMD EPYC, Intel Xeon).", "a batch of HSE06 single points in our DFT code, 12 runs (112 atoms): 27 to 645 s each on 16 vCPUs (AMD EPYC)."]}